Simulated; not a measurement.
{"formula": "Ca3YIn2", "space_group": "Pmc2_1", "property": "Bader charges", "method": {"name": "r²SCAN, with Bader's analysis of the density", "program": "our DFT code", "known_error": "In our tests on over 100 crystals, our DFT code's and VASP's mean charges of an element differed by 0.01 e in the median, and by about 0.3 e at most, in perchlorates, where our DFT code's match a calculation with all the electrons."}, "notes": ["Sites are numbered by element in the order of the structure's list, and are given only where an element's atoms differ by 0.05 e or more.", "A Bader charge is not an oxidation state: in a salt it's usually smaller, and in an alloy it also counts how the atoms share the space.", "Our own script averages the atoms' charges, and gives any maximum of the density on a bond between two like atoms of a non-metal or metalloid to those atoms.", "Electrons between the atoms, as in an electride, count as an atom's unless the density has a maximum there."], "structure": {"cell": {"a": 5.274, "b": 9.789, "c": 7.181}, "sites": [["Ca", "2a", 0, 0.052, 0], ["Ca", "2a", 0, 0.3148, 0.3566], ["Ca", "2b", 0.5, 0.1802, 0.7082], ["Y", "2b", 0.5, 0.4522, 0.0608], ["In", "2a", 0, 0.367, 0.8085], ["In", "2b", 0.5, 0.1498, 0.2495]], "relaxed_in": "r²SCAN", "starting_structure": "a calculated one from the Alexandria database"}, "values": {"mean_charges_e": {"Ca": 1.25, "Y": 1.28, "In": -2.52}, "charges_of_unlike_sites_e": {"In1": -2.47, "In2": -2.57}, "mean_basin_volumes_Å3": {"Ca": 17.1, "Y": 23.1, "In": 55.5}}, "ground_state": {"method": "r²SCAN", "program": "our DFT code", "energy_above_hull_meV_per_atom": 23, "magnetic_order": "none"}, "run_times": {"this_property": ["Our DFT code, r²SCAN single point with Bader charges (12 atoms, 240 k-points): 25 s on 16 vCPUs (AMD EPYC)."]}}